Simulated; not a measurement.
{"formula": "Co2VGa", "space_group": "Fm-3m", "property": "relaxed structure and ground state", "method": {"name": "HSEsol", "program": "dft", "in_general": "The crystal is relaxed with density functional theory in a plane-wave PAW code, using HSEsol, a hybrid of PBEsol with a quarter of exact exchange at short range, with spin. DFT starts from a learned potential's guess (PET-MAD or PET-OMat) where that lies near the starting structure, and from the starting structure too where the guess goes far. A few collinear magnetic orders are tried wherever a moment survives, and the relaxation keeps the starting symmetry unless such an order lowers it. All this is at 0 K, for perfectly ordered crystals, without zero-point energy, spin–orbit coupling, a Hubbard U or long-range dispersion forces. Here r²SCAN relaxes each crystal first and searches its magnetic orders. HSEsol then relaxes it again on a coarser k-mesh, and its energy is corrected to the usual mesh by the change that r²SCAN shows between the two. In HSE06, where we tested it, that leaves an error of about 2 meV per atom in an insulator, and up to 20 in a metal. Where both functionals give a crystal no moments and a gap of over 0.15 eV, and r²SCAN shows that the coarser mesh displaces its structure, that is corrected in the same way.", "caveats": ["In a magnetic alloy or element, HSEsol has several states of the d orbitals, and one of lower symmetry may lie below this one. In our tests in HSE06 one did in four of eight such metals, by 0.04 to 0.21 eV per atom.", "The hcp Co that was compared keeps the crystal's symmetry. In our tests in HSE06, a state of its d orbitals with lower symmetry lay up to 0.11 eV per atom below that, though still above fcc Co.", "HSEsol keeps HSE06's screening length, which HSE06's authors chose partly by its agreement with 13 solids' measured band gaps."]}, "notes": ["In a magnetic alloy or element, HSEsol has several states of the d orbitals, and one of lower symmetry may lie below this one. In our tests in HSE06 one did in four of eight such metals, by 0.04 to 0.21 eV per atom.", "HSEsol began from r²SCAN's result, and ran on a coarser k-mesh. Its energy is corrected to the usual mesh by the change that r²SCAN shows between the two, which in a metal leaves it uncertain by 5 to 20 meV per atom.", "The hcp Co that was compared keeps the crystal's symmetry. In our tests in HSE06, a state of its d orbitals with lower symmetry lay up to 0.11 eV per atom below that, though still above fcc Co."], "structure": {"cell": {"a": 5.693}, "sites": [["Co", "8c", 0.25, 0.25, 0.25], ["V", "4a", 0, 0, 0], ["Ga", "4b", 0.5, 0.5, 0.5]], "relaxed_in": "HSEsol", "starting_structure": "a measured one from the Crystallography Open Database", "before_relaxation": {"space_group": "Fm-3m", "cell": {"a": 5.782}, "sites": [["Co", "8c", 0.25, 0.25, 0.25], ["V", "4a", 0, 0, 0], ["Ga", "4b", 0.5, 0.5, 0.5]]}}, "values": {"volume_Å3_per_atom": 11.53, "density_g_per_cm3": 8.59, "formation_energy_eV_per_atom": -0.324, "band_gap_eV": 0.0, "magnetic_order": "ferrimagnetic", "net_spin_moment_μB_per_formula_unit": 2.0, "largest_atomic_spin_moment_μB": 1.45}, "measured": ["Measured at an unlisted temperature: a = 5.782 Å (Dopovidi Akademii Nauk Ukrains'koi RSR, page 1329, 1962; COD 1524871). The relaxed volume is 4.5% smaller."], "notes_on_the_results": {"notes": ["Relaxed Co₂VGa: space group Fm-3m, 4 atoms in the primitive cell, 11.53 Å³ per atom, 8.59 g/cm³", "Neighbours: Co has 4 Ga at 2.47 Å, 4 V at 2.47 Å and 6 Co at 2.85 Å. V has 8 Co at 2.47 Å and 6 Ga at 2.85 Å. Ga has 8 Co at 2.47 Å and 6 V at 2.85 Å.", "Formation energy: −0.324 eV per atom, from ferromagnetic fcc Co (space group Fm-3m; HSEsol puts this form 172 meV per atom lower than hcp Co), bcc V (space group Im-3m, ferromagnetic in the lowest state that our search found in HSEsol, unlike the real metal) and α-Ga (space group Cmce).", "Magnetism: ferrimagnetic, with a net moment of 2.00 μB per formula unit (μ₀M = 0.505 T). Spins are opposed in all of the Co–V pairs at 2.47 Å and in none of the Co–Co pairs at 2.85 Å. The moments within atomic spheres, whose radii are about 0.4 of each atom's shortest bond and so grow with it, are Co 1.45, V −0.52 μB. This order is the lowest that a search in r²SCAN found from eight collinear starts. In r²SCAN itself, the best order with opposed spins lies 94 meV per Co above parallel spins.", "r²SCAN had relaxed the crystal to 11.69 Å³ per atom.", "Band gap (HSEsol): none, so it is a metal."]}, "run_times": {"this_calculation": ["r²SCAN single point, 21 runs: from 5 s (4 atoms, 6×6×6 k-mesh, spin-polarised) to 72 s (8 atoms, 864 k-points, spin-polarised) on 4 vCPUs (Intel Xeon), summing to 6.4 min.", "r²SCAN single point (16 atoms, 432 k-points, spin-polarised): 21 s on 16 vCPUs (Intel Xeon).", "r²SCAN relaxation (4 atoms, 9×9×9 k-mesh, spin-polarised, 5 steps): 13 s on 4 vCPUs (Intel Xeon).", "r²SCAN relaxation, 6 runs (spin-polarised): from 9 s (4 atoms, 17×17×17 k-mesh, 4 steps) to 29 s (16 atoms, 432 k-points, 5 steps) on 16 vCPUs, summing to 1.7 min.", "r²SCAN single point (4 atoms, 9×9×9 k-mesh, spin-polarised, light settings): 11 s on 4 vCPUs (Intel Xeon).", "HSEsol single point, 5 runs (spin-polarised): from 68 s (4 atoms, 8×8×8 k-mesh) to 7.6 min (8 atoms, 256 k-points) on 16 vCPUs (Intel Xeon), summing to 16 min.", "HSEsol single point, with its SCF unconverged, 2 runs (8 atoms, 256 k-points, spin-polarised): 73 s to 2.7 min each on 16 vCPUs (Intel Xeon).", "HSEsol relaxation, 3 runs (spin-polarised, 4 steps): from 2.9 min (4 atoms, 8×8×8 k-mesh) to 11 min (8 atoms, 256 k-points) on 16 vCPUs, summing to 18 min.", "Together these used 11 vCPU-hours."]}}